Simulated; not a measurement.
{"formula": "AuSe", "space_group": "C2/m", "property": "orbital make-up of the electronic states", "method": {"name": "r²SCAN+rVV10, with Löwdin's projections of the states", "program": "our DFT code", "known_error": "In our tests on 61 crystals, our DFT code and VASP agreed within 0.05 eV on a centre and 1 point on a share nine times in ten, but another choice of orbitals often changes a share by 10 to 60% of itself, and typically moves a centre by 0.1 eV, or by 0.3 for an early metal's d and 0.7 for a metal's p."}, "notes": ["Our DFT code projects the states on free atoms' orbitals, made orthogonal by Löwdin's method, and our own script averages over energy, so counts and shares are approximate.", "A shell's centre is the mean energy of the middle 80% of its filled states, over all its element's atoms, and its marks are the means around their 10% and 90% points. Its count includes its share of the bonds, so a formally empty shell has one too.", "Energies are from the Fermi level, and states are counted down to −12 eV, or −17 for Se 4p. A shell may have gaps between its marks, so its centre is a mean and needn't be a level. Weight in a distant band can pull a mark far out, and the centre too.", "Densities of states are of both spins, and are converged to about 5%, except beside narrow peaks and in dips. Those at the Fermi level are averaged over about 0.1 eV, so beside a steep edge they take in its tail.", "The rest of the states lies in shells that aren't named, such as most elements' outer s, or in no orbital, as between the atoms. Most metals' empty p shells aren't projected on, so their neighbours' counts and shares take in part of that weight.", "These states are calculated without spin–orbit coupling, which would split Au 5d and Se 4p."], "structure": {"cell": {"a": 12.225, "b": 3.725, "c": 8.444, "beta": 102.21}, "sites": [["Au", "4i", 0.037, 0, 0.2963], ["Au", "4i", 0.3501, 0, 0.9879], ["Se", "4i", 0.3253, 0, 0.6936], ["Se", "4i", 0.3988, 0, 0.2824]], "relaxed_in": "r²SCAN+rVV10", "starting_structure": "a measured one from the Crystallography Open Database"}, "values": {"filled_shells": {"Au 5d": {"electrons_per_atom": 9.5, "centre_eV": -3.99, "lower_mark_eV": -6.1, "upper_mark_eV": -2.1}, "Se 4p": {"electrons_per_atom": 4.4, "centre_eV": -3.52, "lower_mark_eV": -6.5, "upper_mark_eV": -1.1}}, "states_at_the_fermi_level_per_eV_per_atom": 0.1, "mean_states_per_eV_per_atom_in_ranges_from_the_fermi_level": {"−1.5 to 0 eV": 0.47, "−0.3 to 0 eV": 0.11, "0 to 0.3 eV": 0.1, "0 to 1.5 eV": 0.23}, "shares_at_the_fermi_level_percent": {"Se 4p": 70, "Au 5d": 22, "the rest": 8}, "states_at_the_fermi_level_per_eV_per_atom_of_its_element": {"Au 5d": 0.044, "Se 4p": 0.14}}, "ground_state": {"method": "r²SCAN+rVV10", "program": "our DFT code", "energy_above_hull_meV_per_atom": 0, "magnetic_order": "none"}, "notes_on_the_results": {"notes": ["Within 1.5 eV of the Fermi level the density of states, per eV and atom and averaged over about 0.1 eV, is highest (0.93) at the lower end of that range. Within 1.5 eV of the Fermi level it is lowest (0.094) at +0.05 eV."]}, "run_times": {"this_property": ["Our DFT code, r²SCAN+rVV10 single point with density of states (8 atoms, 500 k-points, 2,592-point k-mesh for the density of states): 43 s on 16 vCPUs (AMD EPYC)."]}}